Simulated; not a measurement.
{"formula": "Ag3SnBr2F6", "space_group": "C2/m", "property": "Mössbauer parameters", "of": {"nucleus": "119Sn"}, "method": {"name": "r²SCAN", "program": "dft", "known_error": "In our tests its isomer shifts missed 27 measured ones by 0.12 mm/s on average, and its splittings were typically a quarter off, and too large for tin(II)."}, "notes": ["The parameters are for atoms at rest. Velocities are for the γ ray of 23.87 keV. The splitting has the sign of eQVzz, for the excited level's tabulated quadrupole moment Q of −132 mb (Stone, IAEA, INDC(NDS)-0833, 2021).", "The hyperfine field rests on the calculated magnetic order, leaves out its orbital and dipolar parts, and isn't given as a value. At Sb in Pd₂MnSb it was 15% too large (Phys. Rev. C 13, OSTI 7362589).", "The isomer shift is against CaSnO₃ or SnO₂, from the density at the nucleus by a straight line that is fitted to the measured shifts of 27 sites. How well it ranks similar crystals hasn't been tested.", "Spin–orbit coupling is left out, which can move the gradients at and beside Sn. In our tests it moved some heavy elements' by next to nothing, and Bi's in Bi₂Se₃ by over half.", "The gradients are those of the magnetic state, whose order, uneven filling of the orbitals or slight distortion can give a site a gradient or an asymmetry that the structure's symmetry forbids.", "The remaining notes are on the crystal's structure and ground state.", "Without a U, r²SCAN can turn an insulating oxide or halide with moments into a metal.", "r²SCAN can give a metal moments that are too large, or that the real one lacks, and can choose the wrong order."], "caution": "The crystal's structure or ground state is in some doubt; see the notes after the results.", "structure": {"cell": {"a": 13.202, "b": 6.609, "c": 4.932, "beta": 88.42}, "sites": [["Ag", "2a", 0, 0, 0], ["Ag", "4f", 0.25, 0.25, 0.5], ["Sn", "2d", 0, 0.5, 0.5], ["Br", "4i", 0.1884, 0, 0.1377], ["F", "4i", 0.3714, 0, 0.7124], ["F", "8j", 0.0605, 0.2834, 0.723]], "relaxed_in": "r²SCAN", "starting_structure": "a calculated one from the Alexandria database"}, "values": {"sites": {"Sn": {"isomer_shift_mm_per_s": -0.2, "quadrupole_splitting_mm_per_s": -0.37, "Vzz_1e21_V_per_m2": 4.16, "asymmetry": 0.61, "Vzz_axis": "at 66° to its shortest bond (to F)", "contact_hyperfine_field_T": null}}}, "ground_state": {"method": "r²SCAN", "program": "dft", "energy_above_hull_meV_per_atom": 4, "magnetic_order": "ferromagnetic", "kind_of_order_is_decided_in_this_method": false}, "notes_on_the_results": {"notes": ["At Sn the calculation gives a contact hyperfine field of −2.5 T, counted as positive along the crystal's net spin moment.", "By Löwdin's projections, Sn's valence shell holds 0.73 s and 1.23 p electrons, of which the p orbital along the axis of Vzz holds 0.39 electrons, and the two across it 0.42 each on average. These counts move charge from anions to cations, so they compare only between sites with like neighbours, and to about 0.03 electron. In our tests an imbalance of under 0.2 electron followed the gradient poorly. In a few test crystals an s electron was worth about +3.6 mm/s of shift, and a p electron −0.4.", "The remaining notes are on the crystal's structure and ground state.", "The magnetic order is undecided, since the lowest states are too close to rank with confidence.", "The ground state's Fermi level lies about 0.5 eV below a gap of about 2.0 eV, with 1 hole between them for every 12 atoms."]}, "run_times": {"this_property": ["r²SCAN single point with electric field gradients, 2 runs (12 atoms, spin-polarised): 77 s (400 k-points) and 2.7 min (896 k-points) on 16 vCPUs (Intel Xeon).", "r²SCAN single point (12 atoms, 480 k-points, spin-polarised): 57 s on 16 vCPUs (Intel Xeon).", "Together these used 79 vCPU-minutes."]}}